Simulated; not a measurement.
{"formula": "C10H7Br5O2", "space_group": "Cc", "property": "refractive index and optical absorption", "method": {"name": "r²SCAN+rVV10 by independent particles, moved to HSE06's gap, without excitons, local fields, phonons or spin–orbit coupling", "program": "dft", "known_error": "In our tests on three crystals of molecules or rare-gas atoms the refractive index was 6 to 9% too high, partly because their relaxed cells are denser than the measured ones."}, "notes": ["Local fields, which are strong in a molecule or a molecular ion, would lower the index most along its bonds, and can halve the birefringence, though they hardly changed a carbonate's.", "The onsets rest on HSE06's gap, which is too narrow in such crystals, and leave out excitons, which lower a real edge and so take back much of that error, or reverse it. In our two tests, that gap lay 0.3 and 0.4 eV above the measured edge of absorption.", "Coordinates of k are in the reciprocal axes of the conventional cell.", "The remaining notes are on the crystal's structure and ground state.", "In a crystal of molecules, the gap in r²SCAN+rVV10 was typically 35 to 45% narrower than by G₀W₀ in our tests."], "structure": {"cell": {"a": 4.472, "b": 22.547, "c": 13.169, "beta": 90.64}, "sites": [["C", "4a", 0, 0.0632, 0], ["C", "4a", 0.0753, 0.1663, 0.8868], ["C", "4a", 0.1435, 0.1379, 0.4047], ["C", "4a", 0.1643, 0.1272, 0.2269], ["C", "4a", 0.1825, 0.1081, 0.0397], ["C", "4a", 0.212, 0.1598, 0.9821], ["C", "4a", 0.3389, 0.1014, 0.14], ["C", "4a", 0.3577, 0.1367, 0.4935], ["C", "4a", 0.3607, 0.4318, 0.4049], ["C", "4a", 0.4014, 0.3802, 0.348], ["H", "4a", 0.0416, 0.3323, 0.9823], ["H", "4a", 0.0553, 0.3761, 0.64], ["H", "4a", 0.0668, 0.1827, 0.3878], ["H", "4a", 0.2374, 0.15, 0.5617], ["H", "4a", 0.3845, 0.0549, 0.1566], ["H", "4a", 0.4468, 0.0922, 0.5062], ["H", "4a", 0.449, 0.3904, 0.9166], ["O", "4a", 0.2974, 0.1153, 0.3158], ["O", "4a", 0.4359, 0.3443, 0.7179], ["Br", "4a", 0.1278, 0.495, 0.3539], ["Br", "4a", 0.129, 0.2363, 0.8117], ["Br", "4a", 0.2192, 0.3728, 0.219], ["Br", "4a", 0.4386, 0.4943, 0.0796], ["Br", "4a", 0.438, 0.2228, 0.0384]], "relaxed_in": "r²SCAN+rVV10", "starting_structure": "a measured one from the Crystallography Open Database"}, "values": {"refractive_index_at_long_wavelengths": 1.83, "electronic_permittivity": 3.35, "refractive_index_at_589_nm": 1.88, "refractive_index_at_589_nm_by_polarisation": {"at 28° from a": 1.7, "along b": 1.95, "at 29° from c": 1.97}, "birefringence_at_long_wavelengths": 0.246, "birefringence_at_589_nm": 0.275, "abbe_number": 25, "onset_of_direct_absorption_at_1_per_μm_eV": 4.4, "onset_above_band_gap_eV": 0.22, "onset_of_direct_absorption_at_10_per_μm_eV": 4.73, "direct_absorption_at_589_nm_per_μm": 0, "efficiency_of_an_ideal_solar_cell_0.5_μm_thick_by_direct_absorption_percent": 0.0}, "ground_state": {"method": "r²SCAN+rVV10", "program": "dft", "energy_above_hull_meV_per_atom": 237, "magnetic_order": "none"}, "notes_on_the_results": {"notes": ["Every transition is moved up by 0.89 eV, which makes the least direct gap 4.30 eV, as in HSE06. The band gap in HSE06 is 4.18 eV, and without phonons nothing is absorbed between the two.", "The transition across r²SCAN+rVV10's least direct gap, at the zone-boundary point k = (0.5, 0.5, −0.5), is forbidden or nearly so: its Kane energy 2|p|²/m is under 0.01 eV. The first transition at that point whose mean Kane energy is 1 eV or more lies 0.57 eV higher.", "Some polarisation reaches 1 per μm at 4.38 eV, and at 4.60 eV all of them do, a spread of 0.22 eV. The first polarisation lies at 34° from c and the last at 38° from a, 85° apart.", "Up to 11 eV, the mean ε₂, smoothed by 0.1 eV, has peaks of 6.3 at 5.2 eV, 1.6 at 6.6 eV and 5.7 at 9.5 eV."]}, "run_times": {"this_property": ["HSE06 single point with band energies (48 atoms, 10 k-points, bands at 5 k-points): 45 s on 32 vCPUs (Intel Xeon).", "r²SCAN+rVV10 single point with independent-particle optics (48 atoms, 45 k-points, 236 bands, k·p interpolation between the k-points): 1.8 min on 16 vCPUs (Intel Xeon).", "r²SCAN+rVV10 single point with independent-particle optics (48 atoms, 45 k-points, 1 k-point for the optics, 75 empty bands): 75 s on 16 vCPUs (Intel Xeon).", "Together these used 73 vCPU-minutes."]}}